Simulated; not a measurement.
{"formula": "Y4BTe3", "space_group": "Cmmm", "property": "Bader charges", "method": {"name": "r²SCAN+rVV10, with Bader's analysis of the density", "program": "our DFT code", "known_error": "In our tests on over 100 crystals, our DFT code's and VASP's mean charges of an element differed by 0.01 e in the median, and by about 0.3 e at most, in perchlorates, where our DFT code's match a calculation with all the electrons."}, "notes": ["Sites are numbered by element in the order of the structure's list, and are given only where an element's atoms differ by 0.05 e or more.", "A Bader charge is not an oxidation state: in a salt it's usually smaller, and in an alloy it also counts how the atoms share the space.", "Our own script averages the atoms' charges, and gives any maximum of the density on a bond between two like atoms of a non-metal or metalloid to those atoms.", "Electrons between the atoms, as in an electride, count as an atom's unless the density has a maximum there.", "The values leave out spin–orbit coupling."], "values": {"mean_charges_e": {"Y": 1.7, "B": -2.47, "Te": -1.44}, "charges_of_unlike_sites_e": {"Y1": 1.72, "Y2": 1.67, "Te1": -1.36, "Te2": -1.48}, "mean_basin_volumes_Å3": {"Y": 16.7, "B": 28.4, "Te": 40.0}}, "structure": {"cell": {"a": 8.624, "b": 12.046, "c": 4.138}, "sites": [["Y", "4g", 0.2924, 0, 0], ["Y", "4j", 0, 0.2832, 0.5], ["B", "2c", 0.5, 0, 0.5], ["Te", "2d", 0, 0, 0.5], ["Te", "4e", 0.25, 0.25, 0]], "relaxed_in": "r²SCAN+rVV10", "starting_structure": "a calculated one from the Alexandria database"}, "ground_state": {"method": "r²SCAN+rVV10", "program": "our DFT code", "energy_above_hull_meV_per_atom": 43, "magnetic_order": "none"}, "run_times": {"this_property": ["Our DFT code, r²SCAN+rVV10 single point with Bader charges (8 atoms, 384 k-points): 33 s on 4 vCPUs (AMD EPYC)."]}}